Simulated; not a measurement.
{"formula": "Rb2CoPt2Se4", "space_group": "C2/m", "property": "magnetic ground state among collinear orders", "method": {"name": "r²SCAN+rVV10", "program": "dft", "known_error": "On insulators without a U in our tests, it told rightly whether a magnet has a net moment or is an antiferromagnet in 124 of 135, missed measured ordered moments by 0.4 μB on average, and gave an order to 9 of 22 that really have none. Its competing phases and elements may have used any of our builds. Put on one zero, their energies agreed within 0.13 meV per atom in nine of ten, but about one magnetic run in fifty ended in another state."}, "notes": ["The moments are spins alone, and a site's is that within a sphere whose radius is about 0.4 of its atom's shortest bond.", "The values with spin–orbit coupling rest on a further run, with no atom moved and the spins started along c. All the others leave it out.", "r²SCAN's large moments can open a gap in a chalcogenide or pnictide of Fe, Co or Ni that is really a metal, as FeSe is, though a real gap may also be over twice as wide."], "caution": "Some of these results are doubtful; see the notes after them.", "structure": {"cell": {"a": 6.663, "b": 13.599, "c": 5.996, "beta": 119.73}, "sites": [["Rb", "4g", 0, 0.3506, 0], ["Co", "2a", 0, 0, 0], ["Pt", "2c", 0, 0, 0.5], ["Pt", "2d", 0, 0.5, 0.5], ["Se", "8j", 0.1752, 0.1173, 0.3318]], "relaxed_in": "r²SCAN+rVV10", "starting_structure": "a calculated one, made by putting other elements into a structure from the Materials Project or the Crystallography Open Database and relaxing it with the learned potential PET-OMat"}, "values": {"magnetic_order": "antiferromagnetic", "kind_of_order_is_decided_in_this_method": true, "net_moment_μB_per_formula_unit": 0.0, "site_moments_μB": {"Co": [1.11, -1.11]}, "with_spin_orbit": {"sizes_of_spin_moments_μB": {"Co": 1.11}}, "without_it_on_the_same_k_points": {"sizes_of_spin_moments_μB": {"Co": 1.11}}, "list_of_orders_from_another_structure_or_filling": [{"order": "the ground state's order (spins opposed in half of the Co–Co pairs at 6.17 Å and half at 7.57 Å)", "energy_meV_per_magnetic_atom": -12.9}, {"order": "spins opposed in none of the Co–Co pairs at 6.17 Å and all at 7.57 Å", "energy_meV_per_magnetic_atom": -0.3}, {"order": "parallel spins", "energy_meV_per_magnetic_atom": 0}, {"order": "spins opposed in all of the Co–Co pairs at 6.17 Å and none at 7.57 Å", "energy_meV_per_magnetic_atom": 0.1}]}, "ground_state": {"method": "r²SCAN+rVV10", "program": "dft", "energy_above_hull_meV_per_atom": 48}, "notes_on_the_results": {"notes": ["By their coarse meshes of k-points, the list's energies can be several meV off.", "The runs in the list of orders had another structure, spin state or filling of the orbitals than the ground state, so their energies don't measure the coupling of its spins.", "The crystal's relaxation began in space group Fmmm with 9 atoms in the primitive cell, and didn't keep that symmetry.", "Spins are parallel out to 6.00 Å, and opposed in all of the Co–Co pairs at 6.38 Å and in all at 6.66 Å. The spins form alternating (1 −1 0) layers, 5.3 Å apart. With its spins parallel, the net moment is 1.00 μB per formula unit, which counts the spin outside the spheres too.", "This is the lowest state found from ten collinear starts. The list's distances and energies, per Co, are from rougher runs with fewer k-points, on the structure to which parallel spins first relaxed. With the two compared states relaxed and with the full k-points, this state lies 1.5 meV per Co below parallel spins. The list leaves out further states, from +1.1 up.", "Parallel spins gain 37 meV per Co by a distortion that changes the crystal's symmetry, to which an opposed order led, and the comparison allows for that."]}}